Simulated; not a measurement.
{"formula": "Cs2PuBr6", "space_group": "Fm-3m", "property": "a calculation that gave no result", "of": {"calculation": "a fit to the energies of spin orders", "settings": {"transition": "Néel"}}, "method": {"name": "a fit to the energies of spin orders, for the crystal as relaxed in r²SCAN+U (U = 1 eV on Pu)", "program": "The DFT code for the ground state"}, "notes": ["The remaining notes are on the crystal's structure and ground state.", "An order of f orbitals can distort a crystal far more here than it really does.", "r²SCAN+U can choose the wrong magnetic order, or give one to a crystal that really has none."], "caution": "The crystal's structure or ground state is in some doubt; see the notes after the results.", "structure": {"cell": {"a": 11.175}, "sites": [["Cs", "8c", 0.25, 0.25, 0.25], ["Pu", "4a", 0, 0, 0], ["Br", "24e", 0.2471, 0, 0]], "relaxed_in": "r²SCAN+U (U = 1 eV on Pu)", "starting_structure": "a calculated one from the Alexandria database"}, "ground_state": {"method": "r²SCAN+U", "program": "dft", "energy_above_hull_meV_per_atom": 0, "magnetic_order": "antiferromagnetic"}, "notes_on_the_results": {"notes": ["The script that sets up and analyses its runs stopped with an error, which tells nothing about the crystal or the program.", "The remaining notes are on the crystal's structure and ground state.", "The ground state's moments on plutonium are the spins alone, without the orbital moments that spin–orbit coupling brings. The real moments on plutonium, and their order, may be quite different, or they may vanish.", "The spins lie 7.9 Å or more apart and hardly couple, so they would be paramagnetic at all but the lowest temperatures.", "An order of the f orbitals strains the crystal by up to 1.1% and shifts atoms by up to 0.02 Å, which is averaged out in the structure that is given."]}, "run_times": {"this_calculation": ["r²SCAN+U single point, 4 runs (18 atoms, spin-polarised): from 48 s to 1.7 min (both of those: 16 k-points) on 4 vCPUs (Intel Xeon), summing to 5.0 min.", "r²SCAN+U single point, 4 runs (36 atoms, 9 k-points, spin-polarised): 58 s to 1.9 min each on 16 vCPUs (Intel Xeon), summing to 5.4 min.", "UppASD, classical Heisenberg Monte Carlo temperature scan with the model's ground state, unfinished (2 spins and 12 couplings per cell, supercells of some thousands of spins): 4.9 min on 16 vCPUs (Intel Xeon).", "Together these used 3.1 vCPU-hours."]}}